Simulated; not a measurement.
{"formula": "C13H19NO6", "space_group": "P2_1", "property": "relaxed structure and formation energy", "method": {"name": "r²SCAN+rVV10", "program": "dft", "known_error": "On molecular and organic crystals with hydrogen in our tests, none with a Hubbard U, it put 14 formation energies 0.1 eV per atom below their measured enthalpies, and made volumes 5% too small, on average. Its competing phases and elements may have used any of our builds. Put on one zero, their energies agreed within 0.13 meV per atom in nine of ten, but about one magnetic run in fifty ended in another state."}, "notes": ["The hull is built from a list of measured and predicted phases of these elements, in the same method. Most of those were relaxed by a learned potential and then loosely by DFT, which in a few left the potential's cell as it was.", "The formation energy leaves out zero-point energy, which matters with so much hydrogen.", "The cohesive energy is relative to free atoms, and not to free molecules.", "An organic compound can lie far above the hull and still keep, since its bonds change only over high barriers.", "The groups are judged by their atoms' distances, and leave out bonds to metals.", "A label such as C1 counts that element's sites, in the structure's order.", "The formation energy is relative to graphite, H₂ molecules, O₂ molecules and N₂ molecules.", "Our list of phases has no other structure of this formula, so none was compared.", "In a crystal of molecules, the gap in r²SCAN+rVV10 was typically 35 to 45% narrower than by G₀W₀ in our tests."], "structure": {"cell": {"a": 8.531, "b": 7.442, "c": 11.559, "beta": 110.43}, "sites": [["C", "2a", 0.0016, 0, 0.3123], ["C", "2a", 0.0289, 0.8046, 0.7953], ["C", "2a", 0.0939, 0.2033, 0.641], ["C", "2a", 0.1099, 0.2662, 0.1574], ["C", "2a", 0.1149, 0.6316, 0.7788], ["C", "2a", 0.1139, 0.319, 0.0485], ["C", "2a", 0.2538, 0.6582, 0.7229], ["C", "2a", 0.281, 0.4594, 0.6859], ["C", "2a", 0.3237, 0.4645, 0.5678], ["C", "2a", 0.3318, 0.7188, 0.123], ["C", "2a", 0.41, 0.7489, 0.809], ["C", "2a", 0.4069, 0.3562, 0.7939], ["C", "2a", 0.481, 0.0504, 0.5217], ["H", "2a", 0.0134, 0.4004, 0.9869], ["H", "2a", 0.0222, 0.3698, 0.2947], ["H", "2a", 0.0328, 0.6554, 0.3724], ["H", "2a", 0.0784, 0.0702, 0.3961], ["H", "2a", 0.0819, 0.9238, 0.2745], ["H", "2a", 0.1195, 0.8961, 0.8583], ["H", "2a", 0.171, 0.5635, 0.8677], ["H", "2a", 0.19, 0.8793, 0.6221], ["H", "2a", 0.2171, 0.2869, 0.018], ["H", "2a", 0.2138, 0.1874, 0.2182], ["H", "2a", 0.2273, 0.6898, 0.1531], ["H", "2a", 0.2915, 0.7992, 0.039], ["H", "2a", 0.3601, 0.1159, 0.4913], ["H", "2a", 0.3791, 0.8861, 0.8269], ["H", "2a", 0.3885, 0.5944, 0.1071], ["H", "2a", 0.4278, 0.6295, 0.4066], ["H", "2a", 0.4608, 0.6799, 0.8976], ["H", "2a", 0.5056, 0.7559, 0.7664], ["H", "2a", 0.4725, 0.9159, 0.5564], ["O", "2a", 0.1889, 0.7482, 0.6082], ["O", "2a", 0.2076, 0.1021, 0.6383], ["O", "2a", 0.2318, 0.4095, 0.4692], ["O", "2a", 0.3761, 0.3154, 0.885], ["O", "2a", 0.4497, 0.8192, 0.222], ["O", "2a", 0.4711, 0.5403, 0.5862], ["N", "2a", 0.1168, 0.3791, 0.6612]], "relaxed_in": "r²SCAN+rVV10", "before_relaxation": {"source": "a measured one from the Crystallography Open Database", "space_group": "P2_1", "cell": {"a": 8.661, "b": 7.527, "c": 11.699, "beta": 109.83}, "sites": [["C", "2a", 0.0016, 0, 0.3131], ["C", "2a", 0.025, 0.8018, 0.7946], ["C", "2a", 0.0935, 0.2082, 0.6408], ["C", "2a", 0.1123, 0.2627, 0.1569], ["C", "2a", 0.1124, 0.6323, 0.7775], ["C", "2a", 0.1161, 0.3133, 0.051], ["C", "2a", 0.2496, 0.6589, 0.7231], ["C", "2a", 0.2785, 0.4643, 0.686], ["C", "2a", 0.3211, 0.4702, 0.5683], ["C", "2a", 0.3415, 0.7225, 0.1297], ["C", "2a", 0.4014, 0.7497, 0.808], ["C", "2a", 0.4032, 0.3619, 0.7915], ["C", "2a", 0.4834, 0.0578, 0.5203], ["H", "2a", 0.0066, 0.3624, 0.9968], ["H", "2a", 0.0083, 0.4036, 0.2829], ["H", "2a", 0.0346, 0.6525, 0.3854], ["H", "2a", 0.06, 0.073, 0.3927], ["H", "2a", 0.074, 0.953, 0.2487], ["H", "2a", 0.1137, 0.8886, 0.8641], ["H", "2a", 0.1789, 0.5652, 0.8579], ["H", "2a", 0.1788, 0.8761, 0.6137], ["H", "2a", 0.2046, 0.2814, 0.0127], ["H", "2a", 0.2195, 0.2177, 0.2193], ["H", "2a", 0.2669, 0.7043, 0.1566], ["H", "2a", 0.3119, 0.8013, 0.0656], ["H", "2a", 0.3603, 0.0924, 0.4818], ["H", "2a", 0.384, 0.8672, 0.8261], ["H", "2a", 0.3889, 0.6173, 0.1056], ["H", "2a", 0.4397, 0.6404, 0.4162], ["H", "2a", 0.454, 0.6892, 0.8821], ["H", "2a", 0.478, 0.7552, 0.7651], ["H", "2a", 0.4823, 0.9424, 0.5608], ["O", "2a", 0.1888, 0.7493, 0.6099], ["O", "2a", 0.2065, 0.1065, 0.6363], ["O", "2a", 0.2312, 0.4182, 0.4721], ["O", "2a", 0.3736, 0.3242, 0.8821], ["O", "2a", 0.4573, 0.822, 0.2268], ["O", "2a", 0.4673, 0.5462, 0.5862], ["N", "2a", 0.1181, 0.3826, 0.6619]]}}, "values": {"formation_energy_eV_per_atom": -0.36, "energy_above_hull_meV_per_atom": 204, "cohesive_energy_eV_per_atom": 4.63, "band_gap_eV": 4.82, "gap_is_direct": true, "least_direct_gap_eV": 4.82, "density_g_per_cm3": 1.38, "volume_Å3_per_atom": 8.82, "magnetic_order": "none", "covalent_groups_of_non_metals_per_formula_unit": {"C13H19NO6": 1}, "dimensions_of_bonding": 0, "is_polar": true, "nearest_neighbours_Å": {"H–O": 0.99, "C–H": 1.08, "C–O": 1.21, "C–N": 1.33}, "neighbours": {"C1": "2 H at 1.09 Å (110° apart), 1 N at 1.46 Å and 1 C at 1.52 Å (N–C–C 102°)", "C2": "2 H at 1.09 Å (108° apart) and 2 C at 1.50 and 1.53 Å (C–C–C 111°)", "C3": "1 H at 1.10 Å, 1 O at 1.24 Å and 1 N at 1.33 Å (O–C–N 122°)", "C4": "1 H at 1.09 Å and 2 C at 1.33 and 1.50 Å (C–C–C 125°)", "C5": "1 H at 1.09 Å and 3 C (1 at 1.52, 1 at 1.53 and 1 at 1.55 Å)", "C6": "2 H at 1.08 and 1.09 Å (117° apart) and 1 C at 1.33 Å", "C7": "1 O at 1.41 Å and 3 C (1 at 1.52, 1 at 1.55 and 1 at 1.58 Å)", "C8": "1 N at 1.46 Å and 3 C (1 at 1.53, 1 at 1.54 and 1 at 1.58 Å)", "C9 and C12": "2 O at 1.21 to 1.33 Å (124° apart) and 1 C at 1.53 to 1.54 Å", "C10 and C13": "3 H at 1.08 to 1.09 Å and 1 O at 1.44 Å", "C11": "3 H at 1.09 Å and 1 C at 1.52 Å", "H1, H2, H3, H4, H5, H6, H7, H9, H10, H11, H12, H13, H14, H15, H16, H17, H18 and H19": "1 C at 1.08 to 1.10 Å", "H8": "1 O at 0.99 Å, facing 1 O at 1.67 Å (O–H···O 174°)", "O1": "1 H at 0.99 Å and 1 C at 1.41 Å", "O2, O3 and O4": "1 C at 1.21 to 1.24 Å", "O5 and O6": "2 C at 1.33 to 1.44 Å (115° apart)", "N": "3 C (1 at 1.33 and 2 at 1.46 Å)"}, "lowest_mixture_of_other_formulas": [{"formula": "H2O", "space_group": "R-3", "share_of_atoms": 0.385, "formation_energy_eV_per_atom": -1.067, "structure_is_from": "the Materials Project"}, {"formula": "C", "share_of_atoms": 0.308}, {"formula": "NH3·H2O", "space_group": "Pbca", "share_of_atoms": 0.179, "formation_energy_eV_per_atom": -0.675}, {"formula": "CH4", "space_group": "I-43m", "share_of_atoms": 0.128, "formation_energy_eV_per_atom": -0.258, "structure_is_from": "the Materials Project"}], "energy_above_that_mixture_meV_per_atom": 204}, "measured": ["Measured at 93 K: a = 8.661 Å, b = 7.527 Å, c = 11.699 Å and β = 109.83° (Satoh et al., Organic letters, 2011; COD 1502201). The relaxed volume is 4.2% smaller. In the measured cell, the relaxed fractional coordinates put every atom but H within 0.10 Å of its measured place, and every H within 0.35 Å. A measured place of H is often rough, above all where it was found with X-rays, which hardly see H and put it too near the atom that it is bonded to."], "notes_on_the_results": {"notes": ["DFT reaches this structure both by itself and after a learned potential has taken the relaxation's first steps. No distortion of lower symmetry was looked for, except any that an order of spins or orbitals brings, so the crystal may be unstable against one.", "The strongest bonds, judged by their lengths, form separate C₁₃H₁₉O₆N groups, and the shortest contact between those is H–O at 1.67 Å. Between atoms other than H it is O–O at 2.65 Å.", "No moments survive from a start with parallel spins.", "The band gap is direct, at the zone-boundary point k = (0, 0, 0.5). The valence bands are as high at Γ, to within 0.01 eV. Here k is in the reciprocal axes of the conventional cell."]}, "run_times": {"relaxation_and_ground_state": ["The learned potential PET-MAD, first guess at the structure, which DFT may not use (78 atoms): 73 s on 4 vCPUs (AMD EPYC).", "r²SCAN+rVV10 single point, 2 runs (78 atoms, 12 k-points, spin-polarised): 27 to 37 s each on 16 vCPUs (Intel Xeon).", "r²SCAN+rVV10 relaxation, 3 runs (78 atoms): from 21 s (72 k-points, 2 steps) to 63 s (12 k-points, 13 steps) on 16 vCPUs, summing to 2.1 min.", "r²SCAN+rVV10 single point with band energies, 2 runs (78 atoms, 18 k-points): 11 s (bands at 12 k-points) and 19 s (bands at 45 k-points) on 16 vCPUs (AMD EPYC).", "Together these used 64 vCPU-minutes."]}}